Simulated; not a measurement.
{"formula": "GeS", "space_group": "Pnma", "property": "relaxed structure and ground state", "method": {"name": "rVV10", "program": "VASP 6.6.1", "in_general": "The crystal is relaxed with density functional theory in VASP, a plane-wave PAW code, using rVV10, a nonlocal van der Waals functional, with spin. DFT starts from a learned potential's guess (PET-MAD or PET-OMat) where that lies near the starting structure, and from the starting structure too where the guess goes far. A few collinear magnetic orders are tried wherever a moment survives, and the relaxation keeps the starting symmetry unless such an order lowers it. All this is at 0 K, for perfectly ordered crystals, without zero-point energy, spin–orbit coupling or a Hubbard U. VASP gives the energies, forces and stresses, and our own optimiser moves the atoms and the cell, with the stress corrected for the finite cutoff."}, "structure": {"cell": {"a": 10.762, "b": 3.726, "c": 4.412}, "sites": [["Ge", "4c", 0.124, 0.25, 0.1386], ["S", "4c", 0.3496, 0.25, 1.0073]], "relaxed_in": "rVV10", "starting_structure": "a measured one from the Crystallography Open Database", "before_relaxation": {"space_group": "Pnma", "cell": {"a": 10.47, "b": 3.641, "c": 4.297}, "sites": [["Ge", "4c", 0.122, 0.25, 0.127], ["S", "4c", 0.3491, 0.25, 0.9989]]}}, "values": {"volume_Å3_per_atom": 22.11, "density_g_per_cm3": 3.93, "formation_energy_eV_per_atom": -0.364, "band_gap_eV": 1.31, "least_direct_gap_eV": 1.37, "magnetic_order": "none"}, "measured": ["Measured at an unlisted temperature: a = 10.470 Å, b = 3.641 Å and c = 4.297 Å (Bissert and Hesse, Acta Crystallographica B 34, 1322, 1978; COD 2107064). The relaxed volume is 8.0% larger. In the measured cell, the relaxed fractional coordinates put every atom within 0.06 Å of its measured place."], "notes_on_the_results": {"notes": ["Relaxed GeS: space group Pnma, 8 atoms in the primitive cell, 22.11 Å³ per atom, 3.93 g/cm³", "Neighbours: Ge has 3 S (2 at 2.49 and 1 at 2.50 Å) [GeS₃ trigonal pyramid]. S has 3 Ge (2 at 2.49 and 1 at 2.50 Å). The shortest Ge–Ge distance is 3.48 Å.", "The strongest bonds, judged by their lengths, form layers, and the shortest contact between those is Ge–S at 3.34 Å.", "Formation energy: −0.364 eV per atom, from Ge (space group Fd-3m) and orthorhombic S₈ (space group Fddd).", "Magnetism: no moments survive from a start with parallel spins.", "Band gap (rVV10): 1.31 eV, indirect, from a point near k = (0, 0, 0.31) to Γ. The least direct gap is 1.37 eV, at Γ. Here k is in the reciprocal axes of the conventional cell."]}, "run_times": {"this_calculation": ["VASP, rVV10 single point (8 atoms, 24 k-points, spin-polarised, light settings): 22 s on 16 vCPUs (Intel Xeon).", "The learned potential PET-OMat, finite-difference Hessian to precondition DFT's relaxation, 2 runs (8 atoms): 10 to 11 s each on 4 vCPUs (AMD EPYC).", "VASP, rVV10 relaxation, 2 runs (8 atoms): 2.1 min (24 k-points, 7 steps) and 2.8 min (120 k-points, 4 steps) on 16 vCPUs (AMD EPYC).", "VASP, rVV10 single point with band energies (8 atoms, 60 k-points, bands at 133 k-points): 68 s on 16 vCPUs (AMD EPYC).", "Together these used 1.7 vCPU-hours."]}}